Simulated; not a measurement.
{"formula": "CaP5", "space_group": "P2_1/m", "property": "Bader charges", "method": {"name": "r²SCAN, with Bader's analysis of the density", "program": "our DFT code", "known_error": "In our tests on over 100 crystals, our DFT code's and VASP's mean charges of an element differed by 0.01 e in the median, and by about 0.3 e at most, in perchlorates, where our DFT code's match a calculation with all the electrons."}, "notes": ["Sites are numbered by element in the order of the structure's list, and are given only where an element's atoms differ by 0.05 e or more.", "A Bader charge is not an oxidation state: in a salt it's usually smaller, and in an alloy it also counts how the atoms share the space.", "Our own script averages the atoms' charges, and gives any maximum of the density on a bond between two like atoms of a non-metal or metalloid to those atoms.", "Electrons between the atoms, as in an electride, count as an atom's unless the density has a maximum there."], "caution": "The crystal's structure or ground state is in some doubt; see the notes after the results.", "structure": {"cell": {"a": 4.832, "b": 9.686, "c": 5.487, "beta": 104.74}, "sites": [["Ca", "2e", 0.0576, 0.25, 0.3743], ["P", "2e", 0.2835, 0.25, 0.9213], ["P", "4f", 0.3144, 0.5578, 0.4095], ["P", "4f", 0.3786, 0.5922, 0.0306]], "relaxed_in": "r²SCAN", "starting_structure": "a calculated one from the Alexandria database"}, "values": {"mean_charges_e": {"Ca": 1.47, "P": -0.29}, "charges_of_unlike_sites_e": {"P1": -0.47, "P2": -0.36, "P3": -0.14}, "mean_basin_volumes_Å3": {"Ca": 13.9, "P": 22.1}}, "ground_state": {"method": "r²SCAN", "program": "our DFT code", "energy_above_hull_meV_per_atom": 61, "magnetic_order": "none"}, "notes_on_the_results": {"notes": ["The remaining notes are on the crystal's structure and ground state.", "Another structure of this formula, one built by analogy with a form of YbP₅, in space group P2_1, lies 16 meV per atom below the crystal."]}, "run_times": {"this_property": ["Our DFT code, r²SCAN single point with Bader charges (12 atoms, 384 k-points): 13 s on 16 vCPUs (AMD EPYC)."]}}